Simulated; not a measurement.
{"formula": "TiRh4Zn2Ge", "space_group": "P4/mmm", "property": "band gap", "method": {"name": "HSE06, without phonons or spin–orbit coupling", "program": "dft", "known_error": "In our tests HSE06 closed several narrow gaps, of up to 0.3 eV, and an optical one of 0.75 eV. A zero can also be false where the real crystal has a lower symmetry."}, "structure": {"cell": {"a": 4.215, "c": 6.121}, "sites": [["Ti", "1a", 0, 0, 0], ["Rh", "4i", 0, 0.5, 0.2572], ["Zn", "1b", 0, 0, 0.5], ["Zn", "1c", 0.5, 0.5, 0], ["Ge", "1d", 0.5, 0.5, 0.5]], "relaxed_in": "r²SCAN", "starting_structure": "a calculated one from the Open Quantum Materials Database"}, "values": {"band_gap_eV": 0.0}, "ground_state": {"method": "r²SCAN", "program": "dft", "energy_above_hull_meV_per_atom": 0, "band_gap_eV": 0.0, "magnetic_order": "none"}, "run_times": {"this_property": ["HSE06 single point with band energies (8 atoms, 245 k-points, bands at 7 k-points): 2.7 min on 16 vCPUs (AMD EPYC)."]}}